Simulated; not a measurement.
{"material": "amorphous SiO₂/largely crystalline HfO₂ with an oxide layer of 75% Ca and 25% Mg", "family": "dipole layers between amorphous silica and largely crystalline hafnia", "design": {"dopant": "Ca", "codopant": "Mg", "share": 25}, "added_cations_1e14_per_cm2": {"Ca": 5.44, "Mg": 1.81}, "method": "Learned potentials made this structure. NEP89 quenched the two films, and PET-MAD relaxed them, and then, with every mass set to 25 u, melted the middle of the stack at 5000 K, held it at 3200 K for 4.5 ps, cooled it to 1400 K in 9 ps and then to 100 K, and relaxed it. r²SCAN at 500 eV (PAW, Γ point, dipole correction) then relaxed it for up to 12 steps, towards 0.12 eV/Å. Atoms tagged 0 stayed where the potentials put them, and those tagged 2 moved as one body. The undoped stacks' and crystalline oxides' values were calculated beforehand in the DFT code, with the same PAW files. A threshold shift is the vacuum step of a blank, which is the same stack with a layer of HfO₂, less this stack's.", "check_against_measurements": "This method missed its check: for six elements, differences between mean shifts were 0.32 V off, where 0.25 was allowed and predicting no change gives 0.44. That supports a large change's direction, and not its size. The other quantities are unchecked. No measured shift was compared for Ca.", "limits": "There is no silicon channel, gate metal or fixed charge, and the layer was put at the interface by hand. The potentials have no explicit long-range electrostatics. PET-MAD's energies favour large dipoles more than r²SCAN's do, so it probably exaggerates differences between layers. The slab's free faces can set its gap. The melt's height is fixed by an assumed volume for each oxide, which the added thickness mostly repeats.", "note": "This is one small glass. Its step scatters from glass to glass by 0.6 to 1.2 V, depending on the layer, so only the mean of many is a prediction. A state's shares are as the DFT code divides it among the atoms, and another division would give other shares.", "zero_of_the_shifts": "The blank only adds HfO₂ to HfO₂, which should shift nothing, yet its vacuum step lies 0.26 ± 0.05 V from that of the stack with no layer, for an unknown cause. So the zero of these shifts is unsure by about that much, and those from the blank were mostly more negative than the measured ones.", "threshold_shift_of_all_cells_V": {"mean": -0.756, "standard_error": 0.079, "cells": 127, "mean_from_the_stack_with_no_layer": -0.495}, "r2SCAN": {"vacuum_step_hafnia_less_silica_eV": -0.942, "slab_gap_eV": 3.644, "highest_filled_state_shares": {"O": 0.95, "Si": 0.04, "Hf": 0.0, "Ca": 0.01, "Mg": 0.0}, "lowest_empty_state_shares": {"O": 0.51, "Si": 0.03, "Hf": 0.11, "Ca": 0.2, "Mg": 0.14}, "threshold_shift_V": -0.643, "largest_force_left_eV_per_angstrom": 0.108, "dopants": {"Ca": {"effective_coordination_number": 5.16, "oxygen_bond_angstrom": 2.364, "share_of_its_oxygens_on_Si": 0.76, "share_of_its_oxygens_on_Hf": 0.44}, "Mg": {"effective_coordination_number": 4.25, "oxygen_bond_angstrom": 1.997, "share_of_its_oxygens_on_Si": 0.44, "share_of_its_oxygens_on_Hf": 0.56}}, "Si_O_Si_bridges": 38, "oxygens_on_one_Si": 20, "O_O_bonds": 0}, "structure_from_the_learned_potentials": {"cell_angstrom": [10.5, 10.5, 28.0], "elements": "O O Si O O O O Si O O O Si O O O Si O Si Si O O O O O O O Si O Si Si O O O Si O O Si O Si O Si O O O O Si O O Si O Si O O O O Si O O Si O O Si Si O O Si Si O Si Si O O O Hf O Hf O Hf Hf Hf Hf Hf O O O O O Hf O O O O O O O Hf O Hf O Hf O Hf O O Hf O Hf O Hf O O O Hf O O O O Hf O O O O O Hf O Hf Hf O O O Hf O Hf O O O O Hf O Hf O O O O O O Ca O Ca Ca O O Mg Ca O O O Ca Ca Mg", "tags": "0111011001111001111101001101100101010000011001100000110001111011000011011112221212222212111212112221222111221211112221221212112112111111222221211111111111111111", "positions_angstrom": [[8.967, 6.445, 8.082], [8.638, 0.251, 10.632], [2.434, 5.727, 15.903], [5.114, 6.696, 9.655], [9.405, 0.626, 7.968], [6.362, 6.541, 11.96], [9.228, 4.928, 10.213], [9.169, 3.607, 6.213], [5.308, 5.463, 5.254], [8.527, 4.022, 12.981], [7.843, 8.557, 12.886], [7.831, 7.275, 11.798], [1.793, 8.987, 12.054], [7.286, 8.563, 7.845], [1.901, 3.538, 7.495], [0.036, 0.906, 15.619], [6.081, 0.363, 10.867], [2.02, 4.318, 8.867], [9.694, 10.461, 9.4], [2.81, 9.322, 9.504], [4.008, 9.13, 7.334], [3.58, 4.745, 9.066], [6.119, 5.39, 7.686], [0.86, 5.498, 8.755], [3.603, 0.216, 11.466], [7.501, 1.398, 12.726], [3.455, 10.267, 8.33], [9.848, 2.731, 11.23], [3.071, 9.213, 11.091], [6.698, 5.622, 6.135], [3.082, 10.198, 5.172], [9.086, 6.4, 12.235], [2.336, 0.606, 7.506], [7.398, 1.298, 11.065], [7.866, 4.524, 5.788], [0.724, 0.028, 14.436], [9.377, 0.523, 6.341], [7.292, 7.122, 5.779], [1.704, 3.716, 5.892], [3.676, 7.601, 5.039], [1.979, 0.696, 5.911], [9.203, 1.534, 14.878], [4.232, 8.192, 11.552], [3.804, 6.419, 7.219], [4.608, 0.813, 8.852], [0.755, 2.094, 10.832], [7.235, 2.682, 10.364], [8.884, 2.026, 5.888], [8.414, 7.812, 8.756], [9.402, 3.874, 7.798], [4.685, 5.792, 8.41], [0.396, 0.261, 5.763], [1.672, 3.233, 10.038], [1.549, 1.832, 12.2], [2.661, 4.949, 5.329], [9.754, 5.168, 8.703], [0.123, 4.007, 5.53], [0.593, 4.809, 12.265], [8.18, 8.043, 14.472], [4.045, 5.532, 11.84], [7.796, 7.67, 10.238], [7.172, 8.71, 6.211], [9.616, 4.345, 11.747], [4.458, 2.601, 11.092], [8.358, 9.813, 5.842], [4.127, 9.036, 5.718], [3.829, 6.07, 5.636], [2.122, 2.226, 5.335], [4.87, 6.747, 11.271], [4.699, 1.132, 10.538], [5.762, 9.239, 5.545], [9.687, 8.857, 9.073], [10.082, 10.399, 16.906], [7.272, 8.47, 17.463], [7.493, 4.429, 19.194], [3.998, 9.436, 21.426], [0.497, 5.555, 22.906], [2.245, 1.6, 22.53], [4.032, 8.473, 17.71], [7.494, 4.192, 21.436], [5.693, 5.74, 18.823], [2.247, 6.852, 22.534], [9.236, 5.602, 20.955], [7.498, 8.0, 22.961], [9.234, 0.351, 20.943], [0.496, 7.998, 22.957], [3.86, 9.658, 19.369], [0.496, 4.189, 21.432], [2.334, 9.628, 17.307], [0.42, 9.658, 19.242], [1.097, 2.053, 16.158], [5.749, 8.322, 21.146], [5.852, 3.909, 13.958], [2.245, 5.601, 20.951], [0.627, 4.472, 19.35], [9.272, 6.048, 18.798], [7.494, 2.747, 22.959], [7.496, 9.438, 21.427], [9.243, 3.076, 21.143], [7.485, 2.645, 14.366], [9.245, 8.322, 21.143], [0.495, 9.437, 21.428], [7.49, 0.305, 22.901], [5.681, 4.43, 17.234], [0.545, 8.536, 17.573], [0.651, 1.744, 18.959], [9.242, 1.601, 22.529], [5.744, 3.075, 21.145], [2.293, 0.525, 18.858], [5.747, 5.604, 20.953], [3.91, 5.352, 15.361], [9.195, 2.336, 17.492], [0.427, 3.325, 17.651], [7.774, 4.207, 15.716], [3.998, 0.302, 22.9], [2.248, 3.072, 21.14], [0.496, 2.745, 22.952], [9.191, 0.683, 18.799], [5.743, 0.352, 20.941], [3.996, 7.996, 22.957], [9.738, 4.934, 17.229], [2.246, 8.322, 21.142], [3.989, 7.01, 19.076], [5.748, 6.851, 22.539], [0.661, 7.012, 18.937], [6.001, 5.327, 15.364], [5.744, 1.598, 22.53], [7.382, 6.923, 18.895], [7.257, 1.554, 18.81], [0.488, 0.304, 22.899], [7.331, 3.088, 17.535], [3.809, 1.619, 18.313], [2.347, 5.732, 18.91], [2.163, 4.54, 17.1], [5.611, 9.655, 17.513], [2.408, 7.062, 16.928], [7.493, 5.555, 22.917], [9.245, 6.852, 22.539], [3.993, 2.744, 22.959], [3.996, 4.188, 21.434], [2.243, 0.349, 20.947], [5.616, 7.082, 17.031], [3.996, 5.554, 22.908], [3.963, 4.502, 19.325], [1.307, 5.797, 14.805], [0.543, 0.693, 9.994], [9.255, 0.032, 13.07], [9.764, 7.788, 14.511], [9.485, 5.414, 14.82], [2.739, 3.83, 12.16], [7.916, 9.589, 19.038], [7.647, 9.1, 15.552], [5.521, 0.579, 18.925], [6.142, 4.074, 11.637], [9.251, 7.647, 17.381], [6.366, 2.075, 16.033], [7.358, 6.646, 14.714], [0.744, 7.011, 12.864], [4.056, 2.921, 16.594], [2.008, 0.211, 13.015]]}, "structure_after_r2SCAN": {"cell_angstrom": [10.5, 10.5, 28.0], "elements": "O O Si O O O O Si O O O Si O O O Si O Si Si O O O O O O O Si O Si Si O O O Si O O Si O Si O Si O O O O Si O O Si O Si O O O O Si O O Si O O Si Si O O Si Si O Si Si O O O Hf O Hf O Hf Hf Hf Hf Hf O O O O O Hf O O O O O O O Hf O Hf O Hf O Hf O O Hf O Hf O Hf O O O Hf O O O O Hf O O O O O Hf O Hf Hf O O O Hf O Hf O O O O Hf O Hf O O O O O O Ca O Ca Ca O O Mg Ca O O O Ca Ca Mg", "tags": "0111011001111001111101001101100101010000011001100000110001111011000011011112221212222212111212112221222111221211112221221212112112111111222221211111111111111111", "positions_angstrom": [[8.967, 6.445, 8.082], [8.722, 0.199, 10.602], [2.882, 5.932, 15.627], [5.159, 6.68, 9.656], [9.405, 0.626, 7.968], [6.453, 6.571, 12.013], [9.232, 4.88, 10.189], [9.169, 3.607, 6.213], [5.308, 5.463, 5.254], [8.543, 4.021, 12.817], [8.039, 8.621, 12.781], [7.934, 7.301, 11.769], [1.845, 9.013, 11.976], [7.286, 8.563, 7.845], [1.901, 3.538, 7.495], [0.416, 1.068, 15.435], [6.152, 0.312, 10.851], [2.028, 4.325, 8.855], [9.751, 10.425, 9.364], [2.85, 9.29, 9.485], [4.008, 9.13, 7.334], [3.576, 4.763, 9.067], [6.119, 5.39, 7.686], [0.86, 5.498, 8.755], [3.716, 0.157, 11.452], [7.672, 1.313, 12.708], [3.455, 10.267, 8.33], [9.916, 2.651, 11.142], [3.147, 9.173, 11.054], [6.698, 5.622, 6.135], [3.082, 10.198, 5.172], [9.22, 6.456, 12.137], [2.336, 0.606, 7.506], [7.484, 1.222, 11.065], [7.866, 4.524, 5.788], [1.05, 0.054, 14.357], [9.377, 0.523, 6.341], [7.292, 7.122, 5.779], [1.704, 3.716, 5.892], [3.676, 7.601, 5.039], [1.979, 0.696, 5.911], [9.575, 1.661, 14.688], [4.257, 8.122, 11.564], [3.804, 6.419, 7.219], [4.608, 0.813, 8.852], [0.84, 2.039, 10.761], [7.286, 2.608, 10.366], [8.884, 2.026, 5.888], [8.414, 7.812, 8.756], [9.402, 3.874, 7.798], [4.685, 5.792, 8.41], [0.396, 0.261, 5.763], [1.722, 3.222, 10.01], [1.63, 1.792, 12.126], [2.661, 4.949, 5.329], [9.754, 5.168, 8.703], [0.123, 4.007, 5.53], [0.615, 4.721, 12.244], [8.597, 8.134, 14.299], [4.181, 5.45, 11.816], [7.78, 7.666, 10.212], [7.172, 8.71, 6.211], [9.673, 4.241, 11.653], [4.525, 2.555, 11.131], [8.358, 9.813, 5.842], [4.127, 9.036, 5.718], [3.829, 6.07, 5.636], [2.122, 2.226, 5.335], [4.967, 6.707, 11.28], [4.782, 1.107, 10.524], [5.762, 9.239, 5.545], [9.72, 8.824, 9.032], [10.518, 10.598, 16.748], [7.81, 8.646, 17.253], [8.012, 4.626, 18.963], [4.546, 9.633, 21.166], [1.045, 5.752, 22.646], [2.793, 1.797, 22.27], [4.546, 8.673, 17.437], [8.042, 4.389, 21.176], [6.199, 5.952, 18.582], [2.794, 7.049, 22.274], [9.784, 5.8, 20.695], [8.046, 8.197, 22.701], [9.782, 0.549, 20.683], [1.044, 8.195, 22.697], [4.393, 9.843, 19.1], [1.044, 4.386, 21.172], [2.855, 9.838, 17.029], [0.987, 9.856, 19.001], [1.5, 2.246, 15.838], [6.297, 8.519, 20.886], [6.038, 3.843, 14.012], [2.793, 5.798, 20.691], [1.147, 4.673, 19.076], [9.823, 6.241, 18.537], [8.041, 2.944, 22.699], [8.044, 9.635, 21.167], [9.79, 3.273, 20.883], [7.748, 2.628, 14.294], [9.793, 8.519, 20.883], [1.043, 9.634, 21.168], [8.038, 0.502, 22.641], [6.153, 4.598, 17.03], [1.07, 8.728, 17.332], [1.204, 1.95, 18.68], [9.79, 1.799, 22.269], [6.292, 3.273, 20.885], [2.829, 0.712, 18.606], [6.295, 5.801, 20.693], [4.39, 5.712, 15.108], [9.7, 2.544, 17.289], [0.945, 3.512, 17.379], [8.189, 4.251, 15.502], [4.545, 0.499, 22.64], [2.796, 3.27, 20.88], [1.044, 2.942, 22.692], [9.72, 0.888, 18.587], [6.291, 0.55, 20.681], [4.544, 8.194, 22.697], [10.231, 5.112, 16.958], [2.794, 8.52, 20.882], [4.483, 7.208, 18.796], [6.296, 7.048, 22.279], [1.194, 7.216, 18.697], [6.414, 5.465, 15.193], [6.292, 1.795, 22.27], [7.922, 7.102, 18.657], [7.802, 1.75, 18.664], [1.036, 0.502, 22.639], [7.837, 3.273, 17.388], [4.329, 1.803, 18.035], [2.865, 5.914, 18.649], [2.684, 4.729, 16.815], [6.139, 9.822, 17.259], [2.829, 7.269, 16.64], [8.041, 5.752, 22.657], [9.793, 7.05, 22.279], [4.541, 2.942, 22.699], [4.544, 4.386, 21.174], [2.791, 0.547, 20.687], [6.136, 7.254, 16.815], [4.544, 5.752, 22.648], [4.489, 4.708, 19.076], [1.766, 5.877, 14.51], [0.623, 0.641, 9.928], [9.565, 0.056, 12.988], [10.177, 7.908, 14.218], [9.883, 5.432, 14.57], [2.778, 3.813, 12.162], [8.443, 9.777, 18.807], [8.172, 9.273, 15.339], [6.056, 0.77, 18.646], [6.234, 4.02, 11.649], [9.789, 7.831, 17.136], [6.788, 2.116, 16.024], [7.843, 6.739, 14.649], [0.942, 7.012, 12.605], [4.622, 3.039, 16.276], [2.253, 0.215, 12.927]]}, "run_times": ["melt and quench of 2 cells with the learned potential PET-MAD, 64 runs (160 atoms): 1,933 to 5,438 s each on 4 vCPUs (AMD EPYC, Intel Xeon).", "r²SCAN relaxation, 127 runs (160 atoms): 93 to 488 s each on 16 vCPUs (AMD EPYC, Intel Xeon).", "HSE06 single point, 4 runs (160 atoms): 426 to 916 s each on 16 vCPUs (AMD EPYC, Intel Xeon)."]}